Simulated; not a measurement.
{"formula": "BiOCl", "space_group": "P4/nmm", "property": "relaxed structure and ground state", "method": {"name": "r²SCAN", "program": "dft", "spin_orbit_shift_from": {"band gap": "r²SCAN+SOC", "formation energy": "r²SCAN+SOC"}, "in_general": "The crystal is relaxed with density functional theory in a plane-wave PAW code, using r²SCAN, a meta-GGA functional, with spin. DFT starts from a learned potential's guess (PET-MAD or PET-OMat) where that lies near the starting structure, and from the starting structure too where the guess goes far. A few collinear magnetic orders are tried wherever a moment survives, and the relaxation keeps the starting symmetry unless such an order lowers it. All this is at 0 K, for perfectly ordered crystals, without zero-point energy, spin–orbit coupling, a Hubbard U or long-range dispersion forces."}, "values": {"volume_Å3_per_atom": 19.16, "density_g_per_cm3": 7.52, "formation_energy_eV_per_atom": -1.415, "cohesive_energy_eV_per_atom": 3.56, "band_gap_eV": 2.99, "least_direct_gap_eV": 3.44, "formation_energy_with_spin_orbit_eV_per_atom": -1.253, "band_gap_with_spin_orbit_eV": 2.65, "magnetic_order": "none"}, "structure": {"origin_choice": 2, "cell": {"a": 3.894, "c": 7.581}, "sites": [["Bi", "2c", 0.25, 0.25, 0.1657], ["O", "2a", 0.75, 0.25, 0], ["Cl", "2c", 0.25, 0.25, 0.6555]], "relaxed_in": "r²SCAN", "starting_structure": "a measured one from the Crystallography Open Database", "before_relaxation": {"space_group": "P4/nmm", "origin_choice": 2, "cell": {"a": 3.886, "c": 7.349}, "sites": [["Bi", "2c", 0.25, 0.25, 0.171], ["O", "2a", 0.75, 0.25, 0], ["Cl", "2c", 0.25, 0.25, 0.6472]]}}, "measured": ["Measured at an unlisted temperature: a = 3.886 Å and c = 7.349 Å (Biswas et al., Crystal Growth & Design, 2013; COD 4509949). The relaxed volume is 3.6% larger. In the measured cell, the relaxed fractional coordinates put every atom within 0.07 Å of its measured place."], "notes_on_the_results": {"notes": ["Relaxed BiOCl: space group P4/nmm, 6 atoms in the primitive cell, 19.16 Å³ per atom, 7.52 g/cm³", "Neighbours: Bi has 4 O at 2.32 Å and 4 Cl at 3.07 Å. O has 4 Bi at 2.32 Å. Cl has 4 Bi at 3.07 Å. The shortest Bi–Bi distance is 3.73 Å.", "The strongest bonds, judged by their lengths, form layers, and the shortest contact between those is Cl–Cl at 3.62 Å.", "Formation energy: −1.415 eV per atom, from rhombohedral Bi (space group R-3m), O₂ molecules and Cl₂ molecules.", "Magnetism: no moments survive from a start with parallel spins.", "Band gap (r²SCAN): 2.99 eV, indirect, from a point near k = (0.42, 0, 0.5) to Z. The least direct gap is 3.44 eV, at Z. Here k is in the reciprocal axes of the conventional cell.", "Band gap in r²SCAN, with spin–orbit coupling: 2.65 eV, against 2.99 eV without it. With it the least direct gap is 3.07 eV.", "In r²SCAN the coupling raises the formation energy by 0.162 eV per atom, to −1.253."]}, "run_times": {"this_calculation": ["r²SCAN single point, 2 runs (6 atoms): 3 s (75 k-points) and 9 s (72 k-points, spin-polarised) on 4 vCPUs (Intel Xeon).", "r²SCAN relaxation, 2 runs (6 atoms): 6 s (384 k-points, 2 steps) and 11 s (72 k-points, 6 steps) on 4 vCPUs (Intel Xeon 6975P-C).", "r²SCAN single point with band energies, 4 runs (6 atoms, 72 k-points): from 3 s (bands at 33 k-points) to 4 s (bands at 72 k-points) on 4 vCPUs (AMD EPYC), summing to 13 s.", "r²SCAN+SOC single point with band energies (6 atoms, 75 k-points, bands at 11 k-points): 33 s on 4 vCPUs (Intel Xeon).", "r²SCAN+SOC single point with band energies (6 atoms, 75 k-points, with a search for the band edges over many further k-points): 22 s on 16 vCPUs (AMD EPYC).", "Together these used 11 vCPU-minutes."]}}